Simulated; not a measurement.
{"formula": "MgAgSb", "space_group": "I-4c2", "property": "point defect", "of": {"defect": "interstitial Mg"}, "method": {"name": "r²SCAN supercell at one k-point, searched from several starting structures in PBEsol, corrected for its size, and set against HSE06's band edges", "program": "VASP 6.6.1, with our DFT code for the band edges and the permittivity, and pydefect 0.10.1 for the correction"}, "notes": ["Charges from +2 to 0 were calculated, in a supercell of 96 atoms whose images lie 13.0 Å apart. There, at one mean-value k-point, away from Γ, VASP relaxed six defect structures with PBEsol, and then, with r²SCAN, the best at each charge that the defect held. A relaxation stops, often at its first step in the second functional, once it is predicted to gain under 4 meV more in the first or 8 meV in the second, and that gain is counted. One that runs out of steps may have up to 50 meV left. The size correction (after Kumagai and Oba) uses a static permittivity of 31 to 32 by axis.", "Only its likeliest places were calculated, so a lower one may have been missed. Only the nearest neighbours are listed, so longer bonds may be left out."], "caution": "Some of these results are doubtful; see the notes after them.", "values": {"host_band_gap_eV": 0.3, "stable_charges": [2, 1, 0], "further_charges_may_be_stable": true, "transition_levels": [{"charges": "+2/+1", "above_valence_band_eV": 0.28, "below_conduction_band_eV": 0.01, "kind": "shallow donor"}, {"charges": "+1/0", "above_valence_band_eV": 0.29, "below_conduction_band_eV": 0.0, "kind": "shallow donor"}], "formation_energy_with_fermi_level_at_valence_band_top_eV": {"+2": 1.2, "+1": 1.48, "0": 1.78}, "formation_energy_with_fermi_level_in_mid_gap_eV": 1.5, "growth_for_these_energies": {"favours_the_defect": "most", "chemical_potentials_from_elements_at_0_K_eV": {"Mg": -0.86}, "in_equilibrium_with": ["the phases into which the crystal would decompose, in its place", "elemental Sb", "solid Mg₃Sb₂ from the Materials Project"]}}, "structure": {"cell": {"a": 9.221, "c": 12.653}, "sites": [["Mg", "16i", 0.0276, 0.2809, 0.1133], ["Ag", "4a", 0, 0, 0.25], ["Ag", "4b", 0, 0, 0], ["Ag", "8e", 0.2801, 0.2801, 0.25], ["Sb", "16i", 0.0267, 0.2661, 0.3832]], "relaxed_in": "r²SCAN", "starting_structure": "a measured one from the Crystallography Open Database"}, "ground_state": {"method": "r²SCAN", "program": "our DFT code", "energy_above_hull_meV_per_atom": 23, "magnetic_order": "none"}, "notes_on_the_results": {"notes": ["Aligned by the mean electrostatic potential, HSE06's valence-band top lies 0.17 eV below r²SCAN's, and its conduction-band bottom 0.10 eV below r²SCAN's, whose gap is 0.22 eV with the supercell's settings. These values leave out spin–orbit coupling, which hardly changes the ground state's gap. Unless it is said below, a deep level stays put while those edges move, so its depth changes by that edge's shift.", "The level (+2/+1) is shallow: no deeper state of its electron was found by a search that began in PBEsol, and a hydrogen-like model with a calculated band mass of 0.27 free-electron masses binds it by roughly 0.015 eV. The level (+1/0) is shallow: no deeper state of its electron was found by a search that began in PBEsol, and a hydrogen-like model with a calculated band mass of 0.27 free-electron masses binds it by under 0.01 eV.", "At a charge of +2, it has 4 Sb at 2.81 Å, 4 Mg at 2.98 to 3.02 Å and 4 Ag at 3.10 to 3.23 Å.", "These energies put the crystal 23 meV per atom above its competing phases of other formulas, which is within the functional's error, so it is taken as level with them, which narrows the chemical potentials' range or fixes them. From its element at 0 K, whatever else that would form, it costs 0.86 eV less.", "No run was made at a negative charge, since the search stops where PBEsol shows no level of the defect's own for more electrons, so such a state isn't ruled out.", "Another form of this crystal is 3 meV per atom lower, so this one may be unstable to a distortion that this supercell can't hold.", "The remaining notes are on the crystal's structure and ground state.", "In r²SCAN, a gap as narrow as this crystal's is often half the real one, or less."], "on_the_method": {"known_error": "This sort of defect wasn't checked systematically, but donors' levels deeper than 0.1 eV were 0.4 eV from measured ones on average, and anion vacancies' 0.6 eV; formation energies were 0.5 eV off for Schottky and Frenkel pairs, nearly all in halides, and a like calculation of neutral oxygen vacancies was 0.8 eV off."}}, "run_times": {"this_property": ["Our DFT code, r²SCAN single point (24 atoms, 16 k-points): 24 s on 4 vCPUs (Intel Xeon).", "Our DFT code, HSE06 single point with band energies, 3 runs (24 atoms, 3×3×3 k-mesh): from 3.2 min (bands at 4 k-points) to 5.4 min (bands at 10 k-points) on 32 vCPUs (Intel Xeon), summing to 14 min.", "Our DFT code, r²SCAN single point with band energies (24 atoms, 75 k-points, bands at 4 k-points): 71 s on 4 vCPUs (Intel Xeon).", "Our DFT code, r²SCAN DFPT Γ-point phonons, permittivity and Born charges with their ground state (24 atoms, 75 k-points, 8×8×8 k-mesh for the density and further k-points of its own for the field's response): 21 min on 16 vCPUs (Intel Xeon).", "pydefect, finite-size charge corrections, 5 runs: 1 to 2 s each on 4 vCPUs (AMD EPYC), summing to 9 s.", "Its runs, timed or not, include those on the perfect crystal, and any on an element, but not those behind its hull of competing phases."]}}